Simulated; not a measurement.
{"step": "Al(N(CH3)2)(Me-amd)* → Al(N(CH3)2)* + Me-amd*", "abbreviations": {"Me-amd": "N,N'-dimethylacetamidinate, C4H9N2"}, "face": "NiAl(100)", "about": "Part of a network of reactions for the thermal atomic layer deposition of NiAl on itself. The slab was cut from the crystal at rev-vdW-DF2's lattice (a = 2.881 Å), and is 8.6 Å thick, with its lowest 57% of atoms held and Al outermost. In rev-vdW-DF2 its surface energy is 26% above that of the lowest face that was tried, (110), at chemical potentials midway between those of the film's equilibria with its two neighbouring solids. In rev-vdW-DF2's tests of this slab with Cl, CO and an adatom, a finer k-mesh than the energies' moved an energy of adsorption by up to 0.02 eV (1.4%), a wider cell (where the site was the same) by 0.007 eV (0.4%), and more held layers by 0.03 eV (1.9%), where the percentages are of those energies' mean size.", "method": "Plane-wave PAW DFT in our DFT code. rev-vdW-DF2 made the structures and vibrations, from starts that learned potentials proposed, and r²SCAN+rVV10, optB88-vdW and RPBE are single points on those structures. optB88-vdW is close kin to rev-vdW-DF2, so their agreement shows little, and RPBE has no dispersion, so it binds large fragments too weakly. A star marks what is adsorbed. Each fragment is alone in its cell on a clean face, where a film that grows is crowded and rough. Energies are electronic, with no zero-point energy unless they say so. The slab is Al72Ni54, with its lowest 72 atoms held, in a cell of 1.49 nm² by 27.5 Å, with a dipole correction. Its k-mesh is 2×2 shifted for structures and 3×3 shifted for energies, which are extrapolated from a Gaussian smearing of 0.2 eV. Each energy had a search for lower electronic states. rev-vdW-DF2's also tested for a magnet, and the other methods have spin only where it found one. Wavenumbers are with the slab held still, so by the reduced mass the stretch of a bond to one of its atoms is too low, by up to about half where that atom is much the lighter. Reactants and products are each at their lowest found, and apart, from runs that aren't among those timed here. Atoms count as bonded within 1.22 times the sum of their covalent radii plus 0.1 Å, and hollows of different stacking aren't told apart.", "search": "The learned potential PET-MAD began 32 scans, and refined the lowest, which it also tried at 24 other places. Another learned potential climbed from 32 copies of the lowest tops. DFT tried 2 of the lowest paths, and a lower one may exist. Moves between sites and conformers are taken to be faster than the step. One calculator jumped between all these structures, which is the likely cause of any warning on its trajectory's energy.", "known_errors": ["Against 15 barriers of small molecules on Ru, Rh, Ir and NiAl, derived from measurements (three are those of functionals that match molecular beams, one of them RPBE), the mean absolute error was 0.41 eV (46% of the mean size) in rev-vdW-DF2, 0.50 (55%) in r²SCAN+rVV10, 0.35 (39%) in optB88-vdW and 0.16 (18%) in RPBE. On average rev-vdW-DF2 put the 7 from the gas 0.56 eV (77%) too low, the 5 splittings on the surface 0.29 eV (31%) too low and the 3 recombinations 0.28 eV (22%) too high. In rev-vdW-DF2, 29 differences between them of over 0.2 eV (0.87 on average) were 58% off, and 86% had the right sign. So rev-vdW-DF2 missed our pass mark (0.2 eV and 25%, with differences under 50% off and 85% right in sign). RPBE met it. Trends between faces are barely tested. No measured case had a halogen, a precursor or a large ligand, or was on Mo or a silicide.", "In all 26 whole reactions that were checked against tabulated enthalpies (of metal halides, carbonyls and RuO₄), all four methods put the way from the gaseous precursor to the film too far uphill, by a mean 1.6 to 1.9 eV a molecule (47% to 57% of the mean size). Their spread doesn't show this error, and how it's shared among the steps is unknown.", "A random 162 steps were searched again on PET-MAD alone, about three times as hard and from another seed. In rev-vdW-DF2 its top was over 0.1 eV lower (about 14% of a typical barrier) in 24, and that much higher in 11. Only 10 of the lower ones were converged saddles that lead to the products, and those were at most 0.5 eV lower.", "As a test of the program alone, VASP made r²SCAN+rVV10 single points on the same structures for 1099 steps of smaller fragments without spin. Its barriers differed from our DFT code's by a mean 0.004 eV (0.6% of their mean size), and by at most 0.03."], "outcome": "The top is a saddle that was converged on DFT's forces, with a negative curvature along its mode. DFT relaxations from its two sides gave the structures before and after it. Those could stop at 0.05 eV/Å, so either may be a shelf and no true minimum.", "top_above_the_reactants_eV": {"rev-vdW-DF2": 0.67, "r²SCAN+rVV10": 0.86, "optB88-vdW": 0.58, "RPBE": 0.14, "range": "0.72 eV, 128% of their mean size (0.28 eV without RPBE)"}, "reaction_energy_eV": {"rev-vdW-DF2": -0.22, "r²SCAN+rVV10": -0.08, "optB88-vdW": -0.27, "RPBE": -0.42, "range": "0.34 eV, 137% of their mean size (0.19 eV without RPBE)", "signs": "agree"}, "rates": {"about": "By transition-state theory, at kT/h over the highest in free energy of the top and the two sides, with no tunnelling, diffusion or count of equivalent paths. Where two fragments meet, a constant is per site, and is to be multiplied by both coverages. The adsorbate's atoms vibrate harmonically on a rigid slab, with imaginary modes and those under 50 cm⁻¹ raised to that, which understates the entropy of what is loosely bound.", "°C": [200, 300, 400], "forward": {"rev-vdW-DF2_zero_point_change_to_the_top_eV": -0.08, "rev-vdW-DF2_prefactor_over_the_top_at_300_°C_per_s": "4.9e+14", "log10_rate_constant_per_s": {"rev-vdW-DF2": [8.3, 9.5, 10.3], "r²SCAN+rVV10": [6.2, 7.8, 8.9], "optB88-vdW": [9.2, 10.3, 11.0], "RPBE": [13.0, 13.1, 13.1], "range": [6.8, 5.3, 4.2], "range_without_RPBE": [3.0, 2.5, 2.1]}}, "backward": {"rev-vdW-DF2_zero_point_change_to_the_top_eV": -0.05, "rev-vdW-DF2_prefactor_over_the_top_at_300_°C_per_s": "9.3e+13", "log10_rate_constant_per_s": {"rev-vdW-DF2": [4.9, 6.6, 7.7], "r²SCAN+rVV10": [4.4, 6.1, 7.3], "optB88-vdW": [5.3, 6.9, 8.0], "RPBE": [7.4, 8.3, 9.0], "range": [3.0, 2.2, 1.7], "range_without_RPBE": [0.9, 0.8, 0.7]}}}, "in_rev-vdW-DF2": {"apart": {"Al(N(CH3)2)(Me-amd)*": "Al to 4 Al and 1 Ni; N to 1 Al (×2); N to 2 Al; C to 1 Al", "Al(N(CH3)2)*": "Al to 4 Al; N to 1 Al", "Me-amd*": "N to 2 Al (×2); C to 1 Al"}, "along_the_path": {"before": {"eV_against_the_top_on_the_structures_mesh": -0.49, "parting_Al1–N21_Å": 2.04, "bonded": "Al to 3 Al; N to 2 Al; C to 1 Al; N to 1 Al"}, "top": {"eV_against_the_top_on_the_structures_mesh": 0.0, "parting_Al1–N21_Å": 3.2, "bonded": "Al to 2 Al; N to 2 Al; C to 1 Al; N to 1 Al"}, "after": {"eV_against_the_top_on_the_structures_mesh": -0.53, "parting_Al1–N21_Å": 4.69, "bonded": "Al to 4 Al; N to 2 Al; C to 1 Al; N to 1 Al"}}, "at_the_top": {"bonds_to_the_slab_Å": {"Al1–Al(s)": [2.54, 2.56], "N15–Al(s)": [1.97, 2.05], "C16–Al(s)": [2.11], "N21–Al(s)": [1.86]}, "own_bonds_Å": {"Al1–N6": 1.79, "C2–N6": 1.45, "N6–C7": 1.45, "C11–N15": 1.48, "N15–C16": 1.58, "C16–C17": 1.53, "C16–N21": 1.45, "N21–C22": 1.46}, "bader_charge_e": "not given, as its basins were doubtful", "work_function_eV": {"clean": 4.24, "with_it": 3.86}, "largest_move_of_a_slab_atom_Å": 0.25, "wavenumbers_cm-1": "84i 46 55 66 101 129 139 146 149 155 179 214 228 236 245 251 262 265 282 295 335 355 358 371 508 543 597 639 689 822 972 983 1007 1027 1053 1057 1076 1077 1099 1112 1121 1126 1159 1171 1256 1344 1383 1393 1394 1415 1418 1419 1423 1427 1431 1442 1444 1449 1456 1467 2849 2853 2859 2882 2892 2909 2915 2931 2965 2967 2970 2976 2978 2990 2994", "structure_Å": "Al1 0.00 0.00 2.11; C2 0.80 -0.85 4.72; H3 0.21 -1.54 5.36; H4 1.44 -0.24 5.39; H5 1.46 -1.47 4.09; N6 -0.06 -0.02 3.90; C7 -0.97 0.79 4.68; H8 -1.61 1.40 4.02; H9 -1.64 0.16 5.31; H10 -0.43 1.48 5.36; C11 4.56 4.19 2.67; H12 3.77 4.51 3.37; H13 5.25 3.52 3.20; H14 5.14 5.08 2.37; N15 4.00 3.56 1.45; C16 3.07 2.31 1.71; C17 3.53 1.56 2.96; H18 2.92 0.65 3.07; H19 3.45 2.14 3.89; H20 4.59 1.25 2.86; N21 1.67 2.70 1.74; C22 1.15 3.42 2.91; H23 1.54 4.45 3.01; H24 1.35 2.87 3.85; H25 0.05 3.50 2.81; Al(s) -1.00 1.01 0.01; Al(s) 1.16 -1.06 0.08; Al(s) 5.18 3.02 -0.02; Al(s) 3.22 4.83 0.05; Al(s) 3.14 1.05 0.02; Al(s) 1.06 2.95 0.00"}}, "notes": ["Whatever has over nine atoms other than H is in a wider cell than the rest. Each energy is taken against its own cell's clean slab."], "run_times": ["a search for a fragment's poses with the learned potential PET-MAD (151 atoms): 2,221 s on 16 vCPUs (AMD EPYC).", "a search for a step's saddles with the learned potential PET-MAD (151 atoms): 1,670 s on 16 vCPUs (Intel Xeon).", "rev-vdW-DF2 search for a saddle and its ends in our DFT code, with the learned potential PET-MAD choosing the steps (151 atoms): 1,605 s on 16 vCPUs (Intel Xeon).", "rev-vdW-DF2 relaxation of a slab in our DFT code (126 atoms): 69 s on 16 vCPUs (Intel Xeon).", "rev-vdW-DF2 single point on a slab in our DFT code, with a search for lower electronic states, 3 runs (126 to 151 atoms): 41 to 1,229 s each on 16 vCPUs (AMD EPYC, Intel Xeon).", "r²SCAN+rVV10 single point on a slab in our DFT code, with a search for lower electronic states, 2 runs (126 to 151 atoms): 311 to 451 s each on 16 vCPUs (AMD EPYC, Intel Xeon).", "optB88-vdW single point on a slab in our DFT code, with a search for lower electronic states, 2 runs (126 to 151 atoms): 259 to 300 s each on 16 vCPUs (Intel Xeon).", "RPBE single point on a slab in our DFT code, with a search for lower electronic states, 2 runs (126 to 151 atoms): 118 to 196 s each on 16 vCPUs (Intel Xeon).", "searches for saddles and their ends with a learned potential, and not DFT (151 atoms): 37 s on one shared H100.", "rev-vdW-DF2 force constants of an adsorbate by finite differences in our DFT code, 5 runs (151 atoms): 627 to 1,847 s each on 16 vCPUs (AMD EPYC, Intel Xeon)."]}